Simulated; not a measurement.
{"formula": "CuInTiS4", "space_group": "Imma", "property": "Seebeck coefficient against doping and temperature", "of": {"carriers": "electrons"}, "method": {"name": "Boltzmann equation at a constant relaxation time, on HSE06's bands with spin–orbit coupling, as our own script fitted them to its levels and r²SCAN's", "program": "The DFT code and BoltzTraP2 26.3.1", "known_error": "In our tests on five undoped semimetals at 300 K, it had the wrong sign in two, and missed the measured coefficients by 8 to 79 μV/K, while it gave another, Fe₂VAl, a false gap of about 1 eV. In later tests with the DFT code on ScAs and WSi₂, whose bands overlap by over 1 eV, it had the right signs, and missed their small coefficients by up to 7 μV/K. In our tests on 16 doped crystals with gaps under 1 eV in r²SCAN, it missed 66 measured coefficients by 20 μV/K in the median, and nine in ten by under 70."}, "notes": ["BoltzTraP2 interpolated the bands from 181 k-points that symmetry leaves distinct, and misses further points near the edges by about 3 meV.", "Each mass is that of one parabolic band with as many electrons and the same conductivity or Seebeck coefficient. Those are of the electrons alone, and count the undoped crystal's own among them.", "The values without an axis are for grains of all orientations side by side.", "While one sign of carrier conducts, the coefficient depends on how the relaxation time changes with energy, and not on its length. The second set of values has scattering in proportion to the density of states, which in doped crystals missed measurements by more, nearly always falling short, and sometimes had the wrong sign.", "Doping only moves the Fermi level in the static crystal's bands, which is crude at 10²¹ per cm³. Phonon drag and polarons are left out, and whether the crystal can be so doped or so heated isn't calculated.", "The remaining notes are on the crystal's structure and ground state.", "r²SCAN puts Cu's and Ag's filled d levels too high, so such a compound's gap is typically 0.6 to 1.1 eV too narrow, and can close."], "caution": "Some of these results are doubtful; see the notes after them.", "structure": {"cell": {"a": 7.103, "b": 7.314, "c": 10.467}, "sites": [["Cu", "4e", 0, 0.25, 0.6247], ["In", "4a", 0, 0, 0], ["Ti", "4c", 0.25, 0.25, 0.25], ["S", "8h", 0, 0.0166, 0.2562], ["S", "8i", 0.2483, 0.25, 0.4859]], "relaxed_in": "r²SCAN", "starting_structure": "a calculated one from the Alexandria database"}, "values": {"net_doping_per_cm3": [1e+18, 1e+19, 1e+20, 1e+21], "seebeck_coefficient_microvolt_per_K": {"300 K": [-397, -211, -86, -28], "600 K": [-483, -325, -164, -58], "900 K": [-98, -335, -221, -86]}, "seebeck_coefficient_with_scattering_by_density_of_states_microvolt_per_K": {"300 K": [-329, -146, -21, 7], "600 K": [-411, -234, -70, 2], "900 K": [-230, -272, -120, -8]}, "seebeck_coefficient_by_axis_microvolt_per_K": {"a": {"300 K": [-401, -215, -92, -32], "600 K": [-487, -335, -174, -64], "900 K": [-120, -348, -231, -90]}, "b": {"300 K": [-396, -209, -83, -11], "600 K": [-494, -319, -156, -29], "900 K": [-166, -337, -204, -51]}, "c": {"300 K": [-385, -198, -60, -53], "600 K": [-427, -294, -130, -109], "900 K": [132, -252, -212, -156]}}, "conductivity_over_relaxation_time_1e18_per_ohm_m_s": {"300 K": [0.062, 0.6, 4.8, 28], "600 K": [0.053, 0.49, 4.3, 26], "900 K": [0.22, 0.45, 3.6, 24]}, "conductivity_over_relaxation_time_by_axis_1e18_per_ohm_m_s": {"a": {"300 K": [0.096, 0.94, 7.9, 54], "600 K": [0.087, 0.81, 7.3, 51], "900 K": [0.38, 0.79, 6.5, 46]}, "b": {"300 K": [0.064, 0.62, 4.8, 23], "600 K": [0.053, 0.5, 4.2, 21], "900 K": [0.19, 0.43, 3.5, 18]}, "c": {"300 K": [0.025, 0.23, 1.5, 5.5], "600 K": [0.018, 0.16, 1.2, 6.0], "900 K": [0.091, 0.14, 0.98, 6.6]}}, "undoped_seebeck_coefficient_microvolt_per_K": {"300 K": 42, "600 K": -26, "900 K": -25}, "undoped_seebeck_coefficient_with_scattering_by_density_of_states_microvolt_per_K": {"300 K": -233, "600 K": -230, "900 K": -199}, "undoped_seebeck_coefficient_by_axis_microvolt_per_K": {"a": {"300 K": 262, "600 K": 15, "900 K": -49}, "b": {"300 K": -760, "600 K": -256, "900 K": -100}, "c": {"300 K": 178, "600 K": 202, "900 K": 207}}, "undoped_conductivity_over_relaxation_time_1e18_per_ohm_m_s": {"300 K": 2.1e-05, "600 K": 0.016, "900 K": 0.21}, "undoped_conductivity_over_relaxation_time_by_axis_1e18_per_ohm_m_s": {"a": {"300 K": 4e-05, "600 K": 0.029, "900 K": 0.36}, "b": {"300 K": 1.3e-05, "600 K": 0.012, "900 K": 0.18}, "c": {"300 K": 9.3e-06, "600 K": 0.0073, "900 K": 0.094}}, "undoped_carriers_of_each_sign_per_cm3": {"300 K": 160000000000000.0, "600 K": 1.8e+17, "900 K": 3e+18}, "fermi_level_above_the_conduction_band_bottom_eV": {"300 K": [-0.05, 0.02, 0.13, 0.37], "600 K": [-0.17, -0.05, 0.1, 0.35], "900 K": [-0.23, -0.14, 0.05, 0.33]}, "conductivity_mass_in_electron_masses": {"300 K": [0.46, 0.47, 0.59, 1.0], "600 K": [0.56, 0.58, 0.66, 1.1], "900 K": [0.7, 0.71, 0.78, 1.2]}, "seebeck_mass_in_electron_masses": {"300 K": [0.47, 0.49, 0.65, 0.92], "600 K": [0.61, 0.62, 0.75, 0.98], "900 K": [0.75, 0.76, 0.83, 1.0]}, "highest_power_factor_over_relaxation_time_1e10_W_per_m_K2_s": {"300 K": 4.6, "600 K": 13, "900 K": 22}, "doping_at_that_power_factor_per_cm3": {"300 K": 3e+20, "600 K": 3e+20, "900 K": 4e+20}, "seebeck_coefficient_at_that_power_factor_microvolt_per_K": {"300 K": -64, "600 K": -113, "900 K": -141}, "with_a_coefficient_of_at_least_100_microvolt_per_K": {"highest_power_factor_over_relaxation_time_1e10_W_per_m_K2_s": {"300 K": 3.3}, "doping_at_that_power_factor_per_cm3": {"300 K": 6e+19}, "seebeck_coefficient_at_that_power_factor_microvolt_per_K": {"300 K": -101}}, "gap_of_these_bands_eV": 0.58}, "ground_state": {"method": "r²SCAN", "program": "dft", "energy_above_hull_meV_per_atom": 25, "magnetic_order": "none"}, "notes_on_the_results": {"notes": ["The bands are r²SCAN's, corrected by a fit to HSE06's own levels at 48 k-points. Near the edges the fit misses a point that is left out of it by about 6 meV, on average.", "The bands have a gap of 0.58 eV, against next to no gap or overlap in r²SCAN with spin–orbit coupling. HSE06 was made self-consistent on a thin k-mesh, which can widen a narrow gap by about 0.05 eV.", "Within 0.3 eV of their bottom, the conduction bands have minima at Γ (one valley).", "If the real crystal has a gap, even HSE06 may leave it too narrow or closed, since the structure was relaxed without one, which can move the bonds that set it.", "The undoped crystal's own electrons and holes change the coefficient by 10 μV/K or more up to 10¹⁸ per cm³ at 600 K and up to 10¹⁹ at 900 K, and the second set's often at heavier doping and lower temperature too. Those values hang on the gap, and on giving electrons and holes the same relaxation time.", "The undoped values hang on the gap, and the coefficient above all on the assumption that electrons and holes have the same relaxation time. At 300 K the two sets disagree even in its sign, so the bands alone don't settle it. At 300 K they hold only for a perfect crystal, since a real one's defects can outnumber so few carriers. At 300 K the coefficient can be tens of μV/K off, since the sums count no state over 18 kT from the Fermi level.", "The highest power factor is sought among the dopings of 10¹⁷ to 10²¹ per cm³ that give the coefficient the carriers' own sign, and leave the Fermi level within 0.5 eV of the gap. At 300 K its coefficient is under 100 μV/K in size, so the carriers' own conduction of heat would leave a poor thermoelectric."]}, "run_times": {"this_property": ["r²SCAN+SOC single point with band energies, 6 runs (14 atoms, 192 k-points): from 15 s (bands at 30 k-points) to 60 s (bands at 89 k-points) on 16 vCPUs, summing to 3.5 min.", "Gaussian-process model of a hybrid's correction to the bands, 4 runs: 1 to 2 s each on 4 vCPUs (AMD EPYC), summing to 5 s.", "HSE06+SOC single point with band energies, 3 runs (14 atoms, 16 k-points, light settings): from 2.2 min to 2.7 min (both of those: bands at 12 k-points) on 16 vCPUs (Intel Xeon), summing to 7.6 min.", "BoltzTraP2, band interpolation and Boltzmann transport (14 atoms, 10 bands, 181 irreducible k-points): 3 s on 4 vCPUs (AMD EPYC).", "BoltzTraP2, band interpolation and search for valleys (14 atoms, 10 bands, 181 irreducible k-points): 2 s on 4 vCPUs (AMD EPYC).", "Together these used 3.0 vCPU-hours."]}}